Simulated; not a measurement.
{"formula": "Na3Li2PuO6", "space_group": "C2/m", "property": "magnetic ground state among collinear orders", "method": {"name": "r²SCAN", "program": "dft", "known_error": "On compounds of Ce, Yb and the actinides in our tests, it told rightly whether a magnet has a net moment or is an antiferromagnet in 29 of 41, and gave moments to 30 of 43 that have no magnetic order."}, "notes": ["The moments are spins alone, and a site's is that within a sphere whose radius is about 0.4 of its atom's shortest bond.", "A label such as O1 counts that element's sites, in the structure's order.", "The values with spin–orbit coupling rest on a further run, with no atom moved and the spins started along c. All the others leave it out. A small change in an actinide's spin doesn't show that the coupling matters little.", "A partly filled 5f shell has several states in r²SCAN, and a calculation can end in one that is up to 0.1 eV per atom above the lowest, with another gap and another ranking of the magnetic orders.", "The moments on plutonium are the spins alone, without the orbital moment, which opposes the spin and is usually as large or larger. The real moments on plutonium, and their order, may be quite different, or they may vanish.", "r²SCAN puts the filled 5f levels of plutonium too high and the empty ones too low, so the real gap may be much wider than r²SCAN's, as it was by 1.5 to 2 eV in our tests of three dioxides.", "With spin–orbit coupling a gap in r²SCAN is usually too narrow, so it needn't be nearer the real one than the gap without."], "caution": "Some of these results are doubtful; see the notes after them.", "values": {"magnetic_order": "ferromagnetic", "kind_of_order_is_decided_in_this_method": false, "net_moment_μB_per_formula_unit": 1.0, "magnetisation_T": 0.086, "site_moments_μB": {"Pu": 1.17, "O1": -0.07, "O2": -0.07}, "with_spin_orbit": {"sizes_of_spin_moments_μB": {"Pu": 1.08}, "net_spin_moment_μB_per_formula_unit": 0.97}, "without_it_on_the_same_k_points": {"sizes_of_spin_moments_μB": {"Pu": 1.17}, "net_spin_moment_μB_per_formula_unit": 1.0}, "list_of_orders": [{"order": "spins opposed in none of the Pu–Pu pairs at 5.39 Å, none at 5.41 Å and all at 5.62 Å", "energy_meV_per_magnetic_atom": 0.0}, {"order": "parallel spins", "energy_meV_per_magnetic_atom": 0}, {"order": "spins opposed in all of the Pu–Pu pairs at 5.39 Å, half at 5.41 Å and none at 5.62 Å", "energy_meV_per_magnetic_atom": 0.3}, {"order": "spins opposed in none of the Pu–Pu pairs at 5.39 Å, all at 5.41 Å and none at 5.62 Å", "energy_meV_per_magnetic_atom": 0.5}]}, "structure": {"cell": {"a": 5.391, "b": 9.378, "c": 5.622, "beta": 108.27}, "sites": [["Na", "2a", 0, 0, 0], ["Na", "4g", 0, 0.3206, 0], ["Li", "4h", 0, 0.1679, 0.5], ["Pu", "2d", 0, 0.5, 0.5], ["O", "4i", 0.2672, 0, 0.7127], ["O", "8j", 0.2256, 0.3462, 0.7122]], "relaxed_in": "r²SCAN", "starting_structure": "a calculated one from the Alexandria database"}, "ground_state": {"method": "r²SCAN", "program": "dft", "energy_above_hull_meV_per_atom": 8}, "notes_on_the_results": {"notes": ["By their coarse meshes of k-points, the list's energies can be several meV off.", "The lowest orders that were compared lie within 1 meV per magnetic atom of each other, so in this method the crystal would order only below about 10 K, if at all, unless other pairs of spins couple more strongly.", "The magnetic order is undecided, since the lowest states are too close to rank with confidence. One of them has opposed spins and no net moment, and the values are for another.", "This is the lowest state found from seven collinear starts. The list's distances and energies, per Pu, are from rougher runs with fewer k-points, on the structure relaxed from parallel spins. With the full k-points, and relaxed only where that promised a gain, the best other state lies within 0.1 meV per Pu of it. The gap depends on the order: in r²SCAN and on the same k-points, another state, with opposed spins and no net moment, has a gap that is 0.05 eV wider. In the rougher runs, an opposed order at +0.6 meV per Pu has a gap in r²SCAN that is 0.12 eV wider than parallel spins'. The list leaves out further states, from +0.6 up."]}}